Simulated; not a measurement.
{"material": "amorphous Si₇₆B₂₄ oxide", "family": "silicate glasses and oxynitrides", "design": {"base": "Si", "second": "B", "second_percent": 24, "third": null, "third_percent": 0, "fourth": null, "fourth_percent": 0, "nitrogen": 0}, "nominal_atomic_percent": {"B": 8.33, "O": 65.28, "Si": 26.39}, "method": "One cell of this glass, which learned potentials quenched from the melt and DFT then relaxed. One cell's values scatter about the glass's. Springs kept the hot anions from pairing. So fast a quench leaves more disorder than a real glass has, and the composition may really crystallise or unmix. VASP then calculated the cells in r²SCAN+rVV10 at one k-point, without spin. A cell counts as relaxed if no force is over 0.15 eV/Å. A learned potential proposes how the ions follow a strain or a field, and directions in which it slides are pinned. That can leave one cell's modulus a fifth too high. The moduli are Voigt's averages, an upper bound. Neighbours are counted within 1.32 times the cation's usual distance to its three nearest anions, and their means are over the cations. The mean bond length averages each kind of bond's median. The formation energy is from the elements' crystals and molecules, whose runs had their own cutoff and k-meshes, with no correction. The electrons' responses are plain r²SCAN's. The spectrum is of independent electrons on a finer mesh, with the empty bands raised by HSE06's shift. Tauc's line is fitted where α is 30,000 to 200,000 per cm, and no gap is given where it ends well below the cells' lowest transitions. The index is at 633 nm, from ε∞ in a finite field, with that spectrum's dispersion.", "check_against_measurements": {"summary": "Against measurements on dense films and bulk glasses of oxides and oxynitrides, this method's mean error, and its root-mean-square error in a change, were: density 1% low and 5% (45 cases); Young's modulus 18% low and 21% (29 cases); index 1% high and 3% (34 cases); dielectric constant κ 3% low and 37% (76 cases); Tauc gap 13% low and 23% (31 cases, and 1 with no value). Over amorphous materials of all sorts, they were 1% high and 2% for 50 bond lengths, and 1% high and 13% for 53 coordination numbers. No formation energy or thermal conductivity was compared.", "properties": {"density": {"bar": "met", "least_change_taken_as_resolved": "12%"}, "Young's modulus": {"bar": "missed, with an error in a change of 21% (23% among films), against a bar of 11% and 64% for predicting no change", "least_change_taken_as_resolved": "26%"}, "refractive index": {"bar": "missed, with an error in a change of 4.1% among films, against a bar of 3.5% and 19% for predicting no change", "least_change_taken_as_resolved": "7%"}, "dielectric constant κ": {"bar": "missed, with an error in a change of 37% (45% among films), against a bar of 15% and 90% for predicting no change", "least_change_taken_as_resolved": "45%"}, "Tauc gap": {"bar": "missed, with an error in a change of 23%, against a bar of 9% and 39% for predicting no change", "least_change_taken_as_resolved": "26%"}, "mean bond length": {"bar": "missed, with an error in a change of 2.7% among films, against a bar of 2% and 22% for predicting no change", "least_change_taken_as_resolved": "4%"}, "mean coordination number": {"bar": "missed, with an error in a change of 13% (15% among films), against a bar of 10% and 69% for predicting no change", "least_change_taken_as_resolved": "17%"}}}, "atoms_in_the_cell": {"B": 8, "O": 64, "Si": 26}, "density_g_per_cm3": 2.275, "youngs_modulus_gpa": 74.797, "mean_coordination": 3.794, "mean_bond_length_angstrom": 1.571, "formation_energy_ev_per_atom": -2.851, "static_dielectric_constant": 3.998, "refractive_index": 1.488, "tauc_gap_ev": 7.737, "bulk_modulus_gpa": 51.136, "shear_modulus_gpa": 29.771, "electronic_dielectric_constant": 2.191, "hse06_gap_between_levels_at_gamma_ev": 6.483, "failures": [], "structure_from_the_learned_potential": {"cubic_cell_side_angstrom": 11.04, "positions_angstrom": {"B": [[6.811, 3.202, 9.49], [7.056, 9.158, 7.963], [2.678, 2.736, 8.086], [10.315, 2.098, 0.584], [1.966, 4.896, 3.493], [6.654, 8.883, 4.46], [4.046, 4.891, 7.347], [10.518, 5.672, 3.138]], "O": [[10.491, 7.524, 6.937], [2.977, 3.41, 9.236], [7.728, 5.049, 3.882], [8.832, 5.496, 6.788], [3.239, 1.519, 7.91], [4.762, 0.444, 3.773], [9.784, 4.551, 2.433], [3.048, 5.09, 2.71], [2.681, 8.011, 7.422], [4.376, 2.86, 2.31], [4.187, 0.42, 1.284], [10.868, 1.174, 5.712], [9.307, 1.307, 1.032], [8.043, 5.178, 0.508], [7.513, 7.801, 4.566], [1.456, 10.353, 1.346], [4.933, 0.541, 9.907], [1.539, 10.218, 6.317], [5.501, 8.834, 3.723], [3.91, 7.954, 9.867], [10.007, 9.699, 5.638], [8.104, 8.545, 7.316], [1.796, 3.183, 7.137], [5.609, 9.436, 0.199], [10.388, 7.957, 10.014], [10.521, 5.597, 8.751], [0.574, 10.524, 3.845], [5.676, 3.807, 10.195], [10.222, 9.82, 8.169], [4.37, 5.394, 8.586], [6.721, 10.442, 7.655], [5.633, 5.134, 1.842], [9.713, 6.66, 3.577], [9.21, 2.825, 4.417], [3.617, 10.171, 8.166], [3.607, 4.661, 0.272], [1.535, 9.135, 9.392], [6.906, 10.05, 5.109], [1.999, 4.1, 4.594], [5.75, 1.328, 6.133], [7.712, 4.189, 8.841], [0.578, 1.734, 0.602], [1.67, 6.62, 9.635], [7.68, 2.893, 2.192], [6.287, 2.33, 8.441], [10.037, 3.358, 0.109], [2.409, 1.159, 2.984], [4.583, 3.728, 6.823], [7.566, 2.468, 10.483], [2.328, 0.526, 10.143], [0.799, 5.608, 3.2], [6.053, 6.869, 10.92], [0.376, 5.227, 6.243], [10.841, 10.642, 10.468], [4.028, 9.65, 5.682], [9.484, 3.013, 7.071], [7.078, 3.623, 6.3], [3.009, 5.435, 6.642], [6.726, 0.616, 1.032], [7.434, 7.006, 2.138], [10.694, 5.832, 0.324], [6.35, 8.446, 8.875], [2.986, 9.606, 3.298], [8.312, 0.903, 6.052]], "Si": [[7.761, 1.847, 0.87], [3.989, 1.316, 2.613], [5.47, 8.197, 10.202], [10.323, 5.949, 7.175], [1.104, 0.283, 0.109], [9.568, 4.748, 0.689], [1.833, 10.667, 2.868], [4.185, 4.403, 1.767], [5.878, 2.733, 6.957], [6.893, 0.176, 6.235], [5.403, 11.036, 0.316], [8.466, 3.718, 3.324], [9.471, 1.985, 5.828], [3.548, 0.448, 9.082], [6.738, 6.019, 1.045], [2.922, 9.532, 6.852], [9.642, 8.889, 6.981], [0.078, 6.506, 9.942], [8.046, 6.641, 3.582], [1.791, 4.47, 6.167], [10.984, 9.377, 9.509], [2.528, 7.889, 9.051], [4.208, 4.31, 9.837], [0.253, 10.671, 5.418], [8.248, 4.08, 7.343], [4.343, 9.927, 4.116]]}}, "structure_relaxed_by_dft": {"cubic_cell_side_angstrom": 11.035, "positions_angstrom": {"B": [[6.807, 3.199, 9.489], [7.043, 9.156, 7.96], [2.669, 2.735, 8.091], [10.326, 2.1, 0.582], [1.975, 4.893, 3.498], [6.654, 8.876, 4.455], [4.039, 4.906, 7.357], [10.519, 5.666, 3.136]], "O": [[10.488, 7.525, 6.941], [2.97, 3.41, 9.242], [7.724, 5.051, 3.886], [8.825, 5.495, 6.77], [3.256, 1.527, 7.909], [4.766, 0.438, 3.765], [9.772, 4.55, 2.431], [3.073, 5.096, 2.736], [2.684, 7.998, 7.415], [4.382, 2.861, 2.312], [4.19, 0.426, 1.277], [10.859, 1.162, 5.721], [9.314, 1.308, 1.029], [8.039, 5.17, 0.501], [7.514, 7.795, 4.573], [1.463, 10.343, 1.334], [4.945, 0.532, 9.896], [1.536, 10.199, 6.303], [5.504, 8.825, 3.707], [3.9, 7.953, 9.868], [9.996, 9.687, 5.622], [8.096, 8.548, 7.315], [1.788, 3.186, 7.144], [5.603, 9.425, 0.206], [10.374, 7.961, 10.002], [10.503, 5.596, 8.75], [0.568, 10.522, 3.831], [5.661, 3.793, 10.187], [10.211, 9.826, 8.157], [4.348, 5.41, 8.603], [6.708, 10.442, 7.649], [5.645, 5.133, 1.847], [9.718, 6.651, 3.587], [9.224, 2.836, 4.424], [3.612, 10.166, 8.152], [3.605, 4.669, 0.288], [1.528, 9.13, 9.374], [6.893, 10.044, 5.112], [1.996, 4.088, 4.598], [5.732, 1.33, 6.125], [7.698, 4.2, 8.835], [0.598, 1.737, 0.603], [1.661, 6.615, 9.631], [7.682, 2.88, 2.205], [6.294, 2.318, 8.434], [10.044, 3.362, 0.113], [2.412, 1.154, 2.978], [4.584, 3.738, 6.853], [7.57, 2.478, 10.486], [2.336, 0.521, 10.128], [0.801, 5.577, 3.185], [6.049, 6.863, 10.915], [0.372, 5.227, 6.241], [10.84, 10.649, 10.455], [4.034, 9.639, 5.674], [9.474, 3.012, 7.077], [7.068, 3.62, 6.295], [3.002, 5.435, 6.64], [6.734, 0.61, 1.024], [7.452, 7.005, 2.133], [10.682, 5.843, 0.334], [6.335, 8.446, 8.872], [2.984, 9.596, 3.294], [8.296, 0.914, 6.042]], "Si": [[7.765, 1.846, 0.875], [3.991, 1.318, 2.61], [5.462, 8.189, 10.2], [10.314, 5.949, 7.171], [1.113, 0.285, 0.102], [9.566, 4.748, 0.691], [1.832, 10.657, 2.86], [4.192, 4.409, 1.78], [5.867, 2.729, 6.955], [6.881, 0.18, 6.228], [5.408, 11.027, 0.315], [8.463, 3.717, 3.332], [9.469, 1.984, 5.83], [3.56, 0.445, 9.072], [6.742, 6.02, 1.045], [2.921, 9.519, 6.838], [9.631, 8.888, 6.971], [0.068, 6.506, 9.941], [8.05, 6.642, 3.586], [1.786, 4.466, 6.165], [10.973, 9.381, 9.496], [2.523, 7.88, 9.046], [4.194, 4.315, 9.846], [0.248, 10.658, 5.406], [8.238, 4.083, 7.337], [4.345, 9.916, 4.106]]}}, "run_times": ["melt and quench on the learned potential PET-MAD-S 1.6, 6 runs (98 atoms): 2,999 to 7,248 s each on 4 vCPUs (AMD EPYC, Intel Xeon).", "r²SCAN+rVV10 relaxation in VASP, 6 runs (98 atoms): 194 to 592 s each on 16 vCPUs (AMD EPYC, Intel Xeon).", "r²SCAN response to a field in VASP, 4 runs (98 atoms): 731 to 890 s each on 16 vCPUs (Intel Xeon).", "r²SCAN response to a field in VASP (again, by damped steps, as the Born charges had missed their sum rule), 2 runs (98 atoms): 1,344 to 1,503 s each on 16 vCPUs (AMD EPYC, Intel Xeon).", "r²SCAN+rVV10 force constants in VASP, 4 runs (98 atoms): 401 to 591 s each on 16 vCPUs (AMD EPYC, Intel Xeon).", "r²SCAN+rVV10 elastic constants in VASP, 6 runs (98 atoms): 582 to 1,104 s each on 16 vCPUs (AMD EPYC, Intel Xeon).", "HSE06 levels in VASP, 4 runs (98 atoms): 85 to 225 s each on 16 vCPUs (AMD EPYC).", "r²SCAN optical spectrum in VASP, 4 runs (98 atoms): 361 to 467 s each on 16 vCPUs (AMD EPYC, Intel Xeon)."]}